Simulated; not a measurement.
{"formula": "CeAg3Br8", "space_group": "R-3m", "property": "plasma frequency and Fermi velocity", "method": {"name": "r²SCAN+rVV10", "program": "The DFT code and BoltzTraP2 26.3.1", "known_error": "In our tests on 28 metals, its plasma frequencies missed the measured ones by 13% in the median and were mostly too high, most of all in the magnets Fe and FeSn, at 1.7 and 2.6 times the measured."}, "notes": ["BoltzTraP2 interpolated the bands from 476 irreducible k-points. The sums over the Fermi surface are at 300 K, without spin–orbit coupling. The plasma frequency is Drude's, unscreened. All electrons are taken to have one mean free path λ, which isn't calculated. Correlations that make electrons heavier are left out.", "These are the figures of the magnetic order that is given, and can change much with that order.", "Where Ce's 4f states lie at the Fermi level, their correlation can make the real velocity and plasma frequency far lower.", "The remaining notes are on the crystal's structure and ground state.", "r²SCAN leaves the 4f electron of trivalent Ce at the Fermi level, which can make an insulator a metal. A partly filled 4f shell has several states in r²SCAN, and a calculation can end in one that is up to 0.1 eV per atom above the lowest.", "Without a U, r²SCAN+rVV10 can turn an insulating oxide or halide with moments into a metal.", "r²SCAN+rVV10 can give a metal moments that are too large, or that the real one lacks, and can choose the wrong order."], "structure": {"cell": {"a": 7.982, "c": 18.849}, "sites": [["Ag", "9d", 0.5, 0, 0.5], ["Ce", "3b", 0, 0, 0.5], ["Br", "6c", 0, 0, 0.24], ["Br", "18h", 0.1621, 0.8379, 0.5895]], "relaxed_in": "r²SCAN+rVV10", "starting_structure": "a calculated one from the Alexandria database"}, "values": {"plasma_frequency_eV": 0.86, "rms_fermi_velocity_1e5_m_per_s": 1.05, "resistivity_times_mean_free_path_1e-16_ohm_m2": 81.3, "lowest_plasma_frequency_eV": 0.75, "highest_plasma_frequency_eV": 0.91, "resistivity_times_mean_free_path_along_best_axis_1e-16_ohm_m2": 70.1, "resistivity_times_mean_free_path_along_worst_axis_1e-16_ohm_m2": 120, "spin_polarisation_of_current_percent": -100}, "ground_state": {"method": "r²SCAN+rVV10", "program": "dft", "energy_above_hull_meV_per_atom": 22, "magnetic_order": "ferromagnetic", "kind_of_order_is_decided_in_this_method": false}, "notes_on_the_results": {"notes": ["The plasma frequency is 0.91 eV in the ab plane and 0.75 along c, with a root mean square of 0.86.", "The resistivity times λ is 70.1 × 10⁻¹⁶ Ω m² in the ab plane and 120 along c, with a harmonic mean of 81.3.", "The mean plasma frequency is 0.04 eV for the majority spin and 0.86 eV for the minority spin, which add in squares. In these sums the two spins have 0.01 and 0.73 states per eV and atom, with root-mean-square velocities of 0.59 and 1.05 × 10⁵ m/s. With one relaxation time, the current's spin polarisation is 100%, in favour of the minority spin.", "The remaining notes are on the crystal's structure and ground state.", "The crystal's relaxation began in space group C2/m with 12 atoms in the primitive cell, and ended within 0.03 Å of the higher symmetry of space group R-3m.", "The ground state's Fermi level lies about 0.1 eV below a gap of about 0.4 eV, with 1 hole between them for every 12 atoms."]}, "run_times": {"this_property": ["r²SCAN+rVV10 single point with band energies, 5 runs (12 atoms, 294 k-points, spin-polarised): from 17 s (bands at 68 k-points) to 65 s (bands at 476 k-points) on 16 vCPUs, summing to 3.7 min.", "BoltzTraP2, band interpolation and Boltzmann transport, 3 runs (12 atoms, 14 bands): from 4 s (476 irreducible k-points) to 6 s (68 irreducible k-points) on 4 vCPUs (AMD EPYC), summing to 15 s.", "Together these used 60 vCPU-minutes."]}}